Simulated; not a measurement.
{"formula": "CsAuPSe2S", "space_group": "C2/m", "property": "band gap", "method": {"name": "HSE06, without phonons or spin–orbit coupling, but for the values that name the coupling", "program": "dft", "known_error": "In our tests on 150 semiconductors to which it gave 1 to 4 eV, HSE06 missed the measured gap by 0.3 eV on average, and was up to about 1 eV too narrow in ionic ones."}, "notes": ["HSE06's band edges were sought on its k-mesh, at points where the ground state's bands lie at or near their edges, and where its own levels pointed to a narrower gap. So a place that symmetry doesn't fix is usually taken from those bands, and is only rough.", "The change that spin–orbit coupling makes to the gap is from HSE06 made self-consistent with it.", "Coordinates of k are in the reciprocal axes of the conventional cell."], "structure": {"cell": {"a": 12.617, "b": 7.316, "c": 8.141, "beta": 112.42}, "sites": [["Cs", "4i", 0.2038, 0, 0.7573], ["Au", "4g", 0, 0.2457, 0], ["P", "4i", 0.4751, 0, 0.351], ["Se", "8j", 0.0668, 0.248, 0.3202], ["S", "4i", 0.3063, 0, 0.2296]], "relaxed_in": "r²SCAN+rVV10", "starting_structure": "a calculated one from the Open Quantum Materials Database"}, "values": {"band_gap_eV": 2.07, "gap_type": "indirect, but nearly direct", "valence_top_at": "near k = (0.25, 0, −0.31)", "conduction_bottom_at": "near k = (0.13, 0, −0.5)", "least_direct_gap_eV": 2.1, "least_direct_gap_at": "near k = (0.12, 0, −0.48)", "band_gap_with_spin_orbit_eV": 2.04, "least_direct_gap_with_spin_orbit_eV": 2.07}, "ground_state": {"method": "r²SCAN+rVV10", "program": "dft", "energy_above_hull_meV_per_atom": 0, "band_gap_eV": 1.48, "band_gap_with_spin_orbit_eV": 1.46, "magnetic_order": "none"}, "notes_on_the_results": {"notes": ["At their nearest, the two edges' k-points lie 0.19 Å⁻¹ apart."]}, "run_times": {"this_property": ["HSE06 single point with band energies, 2 runs (12 atoms): 9 s (12 k-points, bands at 3 k-points) and 26 s (48 k-points, bands at 5 k-points) on 16 vCPUs.", "HSE06+SOC single point with band energies (12 atoms, 12 k-points, bands at 3 k-points): 70 s on 16 vCPUs (AMD EPYC).", "Together these used 28 vCPU-minutes."]}}